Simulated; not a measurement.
{"material": "amorphous Co₅₅P₂₅Zr₁₅B₅", "nominal_atomic_percent": {"B": 5.0, "Co": 55.0, "P": 25.0, "Zr": 15.0}, "how_its_cells_were_made": "The learned potential PET-OMat-S 1.0 cooled 4 melts of about 100 atoms (starting temperature 3000 to 3500 K) at 84 to 96 K/ps, with its pressure corrected to DFT's, to 45% of their starting temperature, and then to 300 K in a few ps. VASP, in r²SCAN at one k-point, with collinear spin from a ferromagnetic start, then relaxed each glass's atoms and volume at 0 K. So fast a quench leaves more disorder than a real glass has, and the composition may really crystallise or unmix.", "cell": "Number 3 of 4. One cell's values scatter about the glass's.", "atoms_in_the_cell": {"B": 5, "Co": 54, "P": 25, "Zr": 15}, "structure": {"method": "A learned potential's quench, relaxed in r²SCAN by VASP.", "cubic_cell_side_angstrom": 10.682, "positions_angstrom": {"B": [[2.35, 5.31, 8.25], [10.33, 0.17, 9.34], [6.16, 7.48, 4.71], [0.01, 7.26, 2.25], [6.64, 3.33, 0.45]], "Co": [[4.65, 4.74, 6.94], [4.58, 1.57, 10.24], [6.49, 0.9, 5.17], [9.94, 8.82, 0.98], [3.28, 4.45, 4.79], [1.42, 8.79, 2.13], [4.69, 4.0, 0.22], [5.48, 5.59, 4.53], [3.76, 9.43, 7.36], [8.69, 10.26, 10.19], [2.44, 5.06, 10.66], [6.4, 0.2, 2.45], [2.22, 1.33, 4.35], [2.69, 0.82, 6.88], [8.36, 0.54, 3.68], [9.2, 1.95, 9.38], [8.45, 8.09, 6.58], [7.92, 6.32, 4.77], [4.57, 2.4, 5.93], [1.41, 4.34, 6.77], [4.46, 1.08, 3.63], [7.26, 8.98, 8.5], [5.19, 9.39, 4.1], [0.05, 9.96, 5.91], [9.91, 9.41, 3.23], [1.29, 6.7, 7.18], [9.25, 10.4, 7.74], [1.38, 10.24, 8.62], [10.46, 1.12, 4.16], [8.15, 4.33, 10.27], [4.48, 4.75, 2.59], [2.96, 3.0, 2.57], [7.6, 8.84, 4.2], [0.72, 6.87, 0.38], [7.73, 8.07, 0.32], [8.71, 7.29, 2.55], [4.19, 9.68, 2.02], [5.49, 0.62, 7.76], [3.2, 7.86, 0.84], [1.11, 7.93, 4.67], [4.84, 7.26, 2.85], [2.25, 2.35, 0.34], [10.37, 6.07, 3.9], [7.03, 1.33, 0.25], [8.14, 5.59, 7.94], [9.94, 5.12, 1.67], [6.33, 6.69, 6.64], [5.55, 2.5, 1.87], [2.89, 10.38, 0.17], [6.13, 9.2, 6.22], [2.8, 9.7, 5.11], [7.89, 1.72, 7.05], [9.61, 4.53, 5.99], [7.31, 2.81, 3.63]], "P": [[8.74, 4.63, 3.63], [1.45, 5.75, 5.16], [9.0, 6.32, 0.1], [3.56, 0.25, 8.87], [3.72, 1.18, 1.55], [5.14, 3.26, 4.01], [8.71, 3.56, 8.0], [8.9, 2.37, 5.09], [2.43, 2.76, 5.93], [4.51, 0.17, 5.75], [6.6, 8.38, 2.18], [1.06, 3.84, 1.37], [4.15, 5.12, 9.04], [9.54, 7.88, 4.73], [4.52, 6.19, 0.91], [5.29, 8.11, 7.97], [0.71, 1.83, 9.58], [1.7, 8.8, 6.89], [7.34, 0.59, 8.88], [9.85, 6.41, 7.04], [3.1, 8.37, 3.43], [1.17, 10.21, 3.78], [8.14, 10.28, 5.87], [1.24, 8.97, 10.6], [8.52, 10.68, 1.56]], "Zr": [[6.16, 3.12, 8.72], [5.64, 9.71, 10.49], [2.9, 7.53, 9.09], [2.94, 2.86, 8.52], [6.89, 5.5, 1.9], [0.1, 4.79, 9.24], [8.79, 2.7, 1.62], [9.96, 8.16, 8.98], [6.37, 6.42, 9.54], [6.96, 4.05, 5.9], [2.17, 6.0, 2.61], [0.6, 3.47, 3.99], [0.08, 1.92, 7.0], [0.44, 0.61, 1.33], [3.76, 7.13, 5.67]]}}, "density": {"method": "The volume that VASP's r²SCAN gave after the learned potential's quench.", "known_error": "Against 31 measured amorphous metals it was 3% high on average, and its root-mean-square error in a change was 9%.", "g_per_cm3": 7.33}}